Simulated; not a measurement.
{"formula": "Ti3Si4", "space_group": "Cmcm", "property": "Bader charges", "method": {"name": "r²SCAN, with Bader's analysis of the density", "program": "our DFT code", "known_error": "In our tests on over 100 crystals, our DFT code's and VASP's mean charges of an element differed by 0.01 e in the median, and by about 0.3 e at most, in perchlorates, where our DFT code's match a calculation with all the electrons."}, "notes": ["Sites are numbered by element in the order of the structure's list, and are given only where an element's atoms differ by 0.05 e or more.", "A Bader charge is not an oxidation state: in a salt it's usually smaller, and in an alloy it also counts how the atoms share the space.", "Our own script averages the atoms' charges, and gives any maximum of the density on a bond between two like atoms of a non-metal or metalloid to those atoms.", "Electrons between the atoms, as in an electride, count as an atom's unless the density has a maximum there."], "structure": {"cell": {"a": 3.497, "b": 9.249, "c": 12.663}, "sites": [["Ti", "4c", 0, 0.0531, 0.25], ["Ti", "8f", 0, 0.33, 0.0966], ["Si", "4a", 0, 0, 0], ["Si", "4c", 0, 0.779, 0.25], ["Si", "8f", 0, 0.3827, 0.6071]], "relaxed_in": "r²SCAN", "starting_structure": "a calculated one from the Alexandria database"}, "values": {"mean_charges_e": {"Ti": 1.29, "Si": -0.97}, "charges_of_unlike_sites_e": {"Si1": -0.49, "Si2": -1.08, "Si3": -1.15}, "mean_basin_volumes_Å3": {"Ti": 10.4, "Si": 17.8}}, "ground_state": {"method": "r²SCAN", "program": "our DFT code", "energy_above_hull_meV_per_atom": 105, "magnetic_order": "none"}, "run_times": {"this_property": ["Our DFT code, r²SCAN single point with Bader charges (14 atoms, 480 k-points): 12 s on 16 vCPUs (AMD EPYC)."]}}